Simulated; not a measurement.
{"fragment": "Ru(tmm)(CO)", "formula": "RuC5H6O", "abbreviations": {"tmm": "trimethylenemethane, C4H6"}, "face": "RuAl(110)", "about": "Part of a network of reactions for the thermal atomic layer deposition of RuAl on itself. The slab was cut from the crystal at rev-vdW-DF2's lattice (a = 2.993 Å), and is 6.3 Å thick, with its lowest 50% of atoms held and Al and Ru outermost. In rev-vdW-DF2 its surface energy is 42% above that of the lowest face that was tried, (100), at chemical potentials midway between those of the film's equilibria with its two neighbouring solids. In rev-vdW-DF2's tests of this slab with Cl, CO and an adatom, a finer k-mesh than the energies' moved an energy of adsorption by up to 0.007 eV (0.4%), a wider cell (where the site was the same) by 0.01 eV (0.6%), and more held layers by 0.05 eV (2.7%), where the percentages are of those energies' mean size. The clean slab has no moment in rev-vdW-DF2, but r²SCAN+rVV10 has a magnetic state that is 1 meV an atom lower, which isn't used.", "method": "Plane-wave PAW DFT. rev-vdW-DF2 made the structures and vibrations, from starts that learned potentials proposed, and r²SCAN+rVV10, optB88-vdW and RPBE are single points on those structures. optB88-vdW is close kin to rev-vdW-DF2, so their agreement shows little, and RPBE has no dispersion, so it binds large fragments too weakly. A star marks what is adsorbed. Each fragment is alone in its cell on a clean face, where a film that grows is crowded and rough. Energies are electronic, with no zero-point energy unless they say so. The slab is Al32Ru32, with its lowest 32 atoms held, in a cell of 1.01 nm² by 25 Å, with a dipole correction. Its k-mesh is 2×2 shifted for structures and 3×3 for energies, which are extrapolated from a Gaussian smearing of 0.2 eV. Each energy had a search for lower electronic states. rev-vdW-DF2's also tested for a magnet, and the other methods have spin only where it found one. Free molecules and solids were relaxed in rev-vdW-DF2 too, in cells and meshes of their own, and each method has one cutoff for them and the slab. Atoms count as bonded within 1.22 times the sum of their covalent radii plus 0.1 Å, and hollows of different stacking aren't told apart. Wavenumbers are with the slab held still, so by the reduced mass the stretch of a bond to one of its atoms is too low, by up to about half where that atom is much the lighter.", "search": "The learned potential PET-MAD relaxed 112 starts, which were made by docking it at random sites. It then tried 96 changes to the lowest. Another learned potential relaxed 144 more starts. DFT relaxed 7 of the proposed structures. Its state came from none of those searches' starts, but from a second search or a saddle's descent.", "known_errors": ["Against 9 binding energies of H, O and small molecules on Ru, Rh and Ir, derived from measurements, the mean absolute error was 0.33 eV (29% of the mean size) in rev-vdW-DF2, 0.49 (43%) in r²SCAN+rVV10, 0.33 (29%) in optB88-vdW and 0.29 (25%) in RPBE. In rev-vdW-DF2, all of them were too strong. RPBE's error is mostly that of NH₃ and two alkanes, which it binds too weakly or not at all. In rev-vdW-DF2, 7 differences between them of over 0.2 eV (0.61 on average) were 25% off, and 100% had the right sign. So rev-vdW-DF2 missed our pass mark (0.2 eV and 25%, with differences under 50% off and 85% right in sign). Trends between faces are barely tested. No measured case had a halogen, a precursor or a large ligand, or was on Mo or a compound.", "In all 26 whole reactions that were checked against tabulated enthalpies (of metal halides, carbonyls and RuO₄), all four methods put the way from the gaseous precursor to the film too far uphill, by a mean 1.6 to 1.9 eV a molecule (47% to 57% of the mean size). Their spread doesn't show this error, and how it's shared among the steps is unknown.", "A random 75 early fragments were searched again, about three times as hard and from another seed. In rev-vdW-DF2 that found a state over 0.1 eV lower (3% of a mean formation energy) in 6 of them, by at most 0.8 eV. The larger ones among them had had about 50 to 65 starts on PET-MAD, where later ones have 112."], "first_starts_that_became_something_else_on_PET-MAD": {"Ru(CH2C(CH)CH2)(CO)* + H*": 2}, "formation_energy_eV": {"reaction": "Ru(solid) + 5 CH4(g) + H2O(g) → Ru(tmm)(CO)* + 8 H2(g)", "rev-vdW-DF2": 4.57, "r²SCAN+rVV10": 4.97, "optB88-vdW": 4.55, "RPBE": 6.33, "range": "1.78 eV, 35% of their mean size (0.42 eV without RPBE)", "signs": "agree"}, "in_rev-vdW-DF2": {"bonded": "Ru to 1 Al and 2 Ru; C to 1 Ru (×3); C to 2 Ru; H to 1 Ru", "bonds_to_the_slab_Å": {"Ru1–Ru(s)": [2.35, 2.62], "Ru1–Al(s)": [2.46], "C2–Ru(s)": [2.23], "C5–Ru(s)": [2.15], "C9–Ru(s)": [2.28, 2.34], "H11–Ru(s)": [2.01], "C12–Ru(s)": [1.96]}, "own_bonds_Å": {"C2–C5": 1.44, "Ru1–C6": 2.05, "C5–C6": 1.5, "C5–C9": 1.46, "C9–H11": 1.15, "Ru1–C12": 2.07, "C12–O13": 1.19}, "bader_charge_e": -1.14, "bader_charges_e": {"Ru1": -0.09, "C2": -0.15, "C5": -0.07, "C6": -0.21, "C9": -0.28, "C12": 0.65, "O13": -1.11}, "work_function_eV": {"clean": 4.91, "with_it": 4.54}, "d_band_centre_of_the_bonded_atoms_when_clean_eV": -0.83, "largest_move_of_a_slab_atom_Å": 0.32, "wavenumbers_cm-1": "58 92 95 133 140 185 206 232 311 327 347 396 406 425 432 465 515 566 741 754 819 918 972 991 1021 1032 1074 1255 1286 1325 1350 1430 1738 2457 2822 2879 2979 2996 3068", "poses_and_their_eV_above_it_on_the_structures_mesh": [["Ru to 1 Al and 2 Ru; C to 1 Ru (×3); C to 2 Ru; H to 1 Ru", 0.0], ["Ru to 1 Al and 2 Ru; C to 1 Ru (×4)", 0.14], ["Ru to 2 Al and 2 Ru; C to 1 Ru (×2); C to 1 Al and 2 Ru (×2); O to 1 Ru", 0.29], ["Ru to 2 Al and 2 Ru; C to 1 Al and 2 Ru (×2); C to 1 Ru (×2); O to 1 Ru", 0.29], ["Ru to 2 Al and 2 Ru; C to 1 Ru (×2); H to 1 Ru; C to 1 Al and 2 Ru; O to 1 Ru", 0.33], ["Ru to 2 Al and 2 Ru; C to 1 Ru (×3); H to 1 Ru", 0.42]], "structure_Å": "Ru1 0.00 0.00 1.88; C2 4.29 -0.52 2.35; H3 4.35 0.53 2.66; H4 5.15 -1.12 2.66; C5 2.99 -1.13 2.31; C6 1.76 -0.46 2.83; H7 2.00 0.57 3.17; H8 1.34 -1.03 3.69; C9 3.02 -2.54 1.90; H10 3.83 -3.13 2.36; H11 2.02 -3.09 2.02; C12 -1.85 -0.92 2.04; O13 -2.39 -1.17 3.07; Al(s) 1.06 -1.12 -0.04; Ru(s) 0.15 1.43 0.02; Ru(s) -1.63 -1.01 0.09; Ru(s) 3.68 -1.08 0.28; Ru(s) 1.95 -3.50 0.06"}, "run_times": ["a search for a fragment's poses with the learned potential PET-MAD (77 atoms): 405 s on 16 vCPUs (AMD EPYC).", "relaxations with a learned potential, and not DFT (77 atoms): 40 s on one shared H100.", "rev-vdW-DF2 relaxation of a slab, 8 runs (64 to 77 atoms): 22 to 203 s each on 16 vCPUs (AMD EPYC, Intel Xeon).", "rev-vdW-DF2 single point on a slab, with a search for lower electronic states, 3 runs (64 to 77 atoms): 15 to 615 s each on 16 vCPUs (AMD EPYC, Intel Xeon).", "r²SCAN+rVV10 single point on a slab, with a search for lower electronic states, 2 runs (64 to 77 atoms): 100 to 202 s each on 16 vCPUs (AMD EPYC, Intel Xeon).", "optB88-vdW single point on a slab, with a search for lower electronic states, 2 runs (64 to 77 atoms): 29 to 50 s each on 16 vCPUs (AMD EPYC).", "RPBE single point on a slab, with a search for lower electronic states, 2 runs (64 to 77 atoms): 24 to 42 s each on 16 vCPUs (AMD EPYC, Intel Xeon).", "rev-vdW-DF2 force constants of an adsorbate by finite differences in the DFT code, 3 runs (77 atoms): 221 to 461 s each on 16 vCPUs (AMD EPYC, Intel Xeon)."]}